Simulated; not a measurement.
{"formula": "Ca3Ni4Ge4", "space_group": "Immm", "property": "electric field gradients and quadrupole couplings", "method": {"name": "r²SCAN", "program": "our DFT code", "known_error": "In our tests on 74 crystals, 83 quadrupole couplings of various elements lay typically 10% from the measured ones, and within 25% four times in five, though small ones can be far off."}, "notes": ["The gradients are for atoms at rest. Vzz is the tensor's principal value of largest size. A coupling is the size of eQVzz/h, for the isotope's tabulated quadrupole moment Q (Stone, IAEA, INDC(NDS)-0833, 2021). A site's number counts its element's sites in the structure's order."], "caution": "Some of these results are doubtful; see the notes after them.", "values": {"sites": {"Ca1": {"Vzz_1e21_V_per_m2": 0.93, "asymmetry": 0.59, "Vzz_axis": "along a", "isotope": "43Ca", "quadrupole_coupling_size_MHz": 0.921, "highest_NQR_line_MHz": 0.19}, "Ca2": {"Vzz_1e21_V_per_m2": -0.44, "asymmetry": 0.08, "Vzz_axis": "along b", "isotope": "43Ca", "quadrupole_coupling_size_MHz": 0.437, "highest_NQR_line_MHz": 0.094}, "Ni1": {"Vzz_1e21_V_per_m2": 0.8, "asymmetry": 0.95, "isotope": "61Ni", "quadrupole_coupling_size_MHz": 3.13, "highest_NQR_line_MHz": 1.79}, "Ni2": {"Vzz_1e21_V_per_m2": 2.4, "asymmetry": 0.2, "isotope": "61Ni", "quadrupole_coupling_size_MHz": 9.41, "highest_NQR_line_MHz": 4.74}, "Ge1": {"Vzz_1e21_V_per_m2": -7.37, "asymmetry": 0.03, "isotope": "73Ge", "quadrupole_coupling_size_MHz": 34.9, "highest_NQR_line_MHz": 5.82}, "Ge2": {"Vzz_1e21_V_per_m2": -1.79, "asymmetry": 0.68, "isotope": "73Ge", "quadrupole_coupling_size_MHz": 8.48, "highest_NQR_line_MHz": 1.36}}}, "structure": {"cell": {"a": 4.065, "b": 4.155, "c": 23.51}, "sites": [["Ca", "2a", 0, 0, 0], ["Ca", "4j", 0.5, 0, 0.1482], ["Ni", "4i", 0, 0, 0.2484], ["Ni", "4j", 0.5, 0, 0.3996], ["Ge", "4i", 0, 0, 0.4473], ["Ge", "4j", 0.5, 0, 0.3002]], "relaxed_in": "r²SCAN", "starting_structure": "a guess, made by putting other elements into a known structure and scaling its cell"}, "ground_state": {"method": "r²SCAN", "program": "our DFT code", "energy_above_hull_meV_per_atom": 27, "magnetic_order": "none"}, "notes_on_the_results": {"notes": ["The gradient at Ni1 and Ni2 is less sure than the known error says. In our repeats of gradients over 0.3 × 10²¹ V/m² that passed our other checks, our DFT code's and VASP's sizes differed by over a quarter at 17 of 48 sites of Ni and 12 of 44 of Ir, against 4% of all others.", "At Ni1, Ni2, Ge1 and Ge2, a coarser mesh of k-points may change the gradient by up to a quarter, or by 0.04 × 10²¹ V/m² where it is small.", "Where the asymmetry is near 1, Vzz's sign and axis say little.", "The remaining notes are on the crystal's structure and ground state.", "The crystal lies 27 meV per atom above another structure of this formula, one from Alexandria in space group I-43m."]}, "run_times": {"this_property": ["Our DFT code, r²SCAN single point with electric field gradients (11 atoms, 960 k-points): 27 s on 16 vCPUs (Intel Xeon).", "Our DFT code, r²SCAN single point with electric field gradients (11 atoms, 480 k-points): 65 s on 4 vCPUs (Intel Xeon).", "Together these used 12 vCPU-minutes."]}}